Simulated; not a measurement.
{"material": "amorphous SrO on GaAs", "family": "amorphous insulators on silicon, germanium and other cubic channels", "design": {"channel": "GaAs", "host": "Sr", "guest": null, "share": 0.2, "nitrogen": 0}, "what": "one periodic stack of amorphous SrO and GaAs(001), with two interfaces", "formula": "Ga48Sr63As40O75", "method": "A stack is periodic, with two abrupt interfaces on GaAs(001), and has no native oxide, interlayer, hydrogen or fixed charge. Both of the channel's faces end in Ga. The insulator has just enough extra anions to take the electrons of the faces' cut bonds. The insulator was melted and quenched between the faces by the learned potential PET-MAD, with every mass set to 25 u, under restraints that keep the channel whole, its back bonds free of anions, the anions apart and the film unpolarised. Then r²SCAN relaxed it for up to about eight steps at one k-point, with the channel's inner planes held, and lined up the two sides by the potentials at their atoms. The insulator's edges are medians over 6 cells of the glass alone, which PET-MAD quenched and r²SCAN relaxed. They are from PBE0 with 1/ε∞ of exact exchange, in one snapshot of PET-MAD's zero-point and 300 K vibrations. The channel's edges are HSE06's at r²SCAN's lattice, with the valence edge raised as spin–orbit coupling raises r²SCAN's. The code is our DFT code, but for the channel's lattice and spin–orbit shift and the glass's ε∞, which are VASP's.", "check_against_measurements": {"summary": "This method failed its check, against internal photoemission from one group on 12 channels and photoemission from seven groups on silicon. Between channels, a change in the insulator's conduction edge over the channel's valence edge was 0.68 eV off (root mean square), where 0.5 was allowed and predicting no change gives 0.70. A change of insulator was 0.69 eV off for electrons, against 0.64, and 0.87 for holes, against 0.92. Without silica, both were about twice as far off as predicting no change. Against internal photoemission, the conduction edges of insulators other than silica lay 0.5 eV too low on silicon, on average, and 0.5 eV too high on germanium. Barriers for holes were 0.7 eV too high on average, and Al₂O₃'s and HfO₂'s on silicon 0.9 to 2.3 eV too high. Nine of the alloy channels weren't compared, SiGe among them. The channel's gap, which the barrier for electrons subtracts, is unchecked, as are the density, the permittivity and the bonds.", "properties": {}}, "caveats": ["The potential feels no long-range field, and it sets where the ions near the interface end up, and so the interface's dipole. Melting eight pairs again in r²SCAN moved their mean barriers by up to 0.7 eV, and the standard errors leave that out.", "A stack has a gap if r²SCAN gives it over 0.3 eV at its one k-point. The others are averaged in, and the mean is unsound if they are the majority.", "By our own rule, a cell is partly crystallised if its cations' strongest Bragg peak is over half a perfect crystal's. Glassy ones have 0.15 to 0.4 of it, and some lie between.", "The hybrid's gaps of these glasses can miss those of real films by about 2 eV either way. Silica's is 9.9 eV against a measured 8.9 (Afanas'ev and Stesmans, 2000)."], "this_stack": {"electron_barrier_ev": 0.952, "hole_barrier_ev": 1.942, "r2scan_gap_at_one_k_point_ev": 1.897}, "mean_of_all_stacks": {"electron_barrier_ev": 1.093, "hole_barrier_ev": 1.801, "percent_with_a_gap": 80.0}, "partly_crystallised": false, "strongest_bragg_peak_of_the_cations": 0.242, "mean_atom_of_the_channel_faces": {"bonds_to_insulator_anions": 2.0, "bonds_to_insulator_cations": 0.0, "bonds_along_the_face": 0.0, "share_with_under_four_bonds": 0.0}, "largest_force_left_ev_angstrom": 0.103, "quench_ps": 13.8, "structure_from_learned_potential": {"lattice_angstrom": [[11.336, 0.0, 0.0], [0.0, 11.336, 0.0], [0.0, 0.0, 37.847]], "sites_fractional": [["Ga", 0.0252, 0.0139, 0.3763], ["Ga", 0.2559, 0.2257, 0.3746], ["Ga", 0.0273, 0.5231, 0.3732], ["Ga", 0.2357, 0.7547, 0.3748], ["Ga", 0.5247, 0.0284, 0.3786], ["Ga", 0.7519, 0.2223, 0.376], ["Ga", 0.5344, 0.5047, 0.3729], ["Ga", 0.7461, 0.7295, 0.3764], ["As", 0.1349, 0.3727, 0.3383], ["As", 0.3892, 0.1233, 0.3365], ["As", 0.1256, 0.8789, 0.3358], ["As", 0.3814, 0.6272, 0.3401], ["As", 0.643, 0.3697, 0.3365], ["As", 0.8859, 0.1202, 0.3374], ["As", 0.632, 0.8775, 0.3417], ["As", 0.8788, 0.6224, 0.3363], ["Ga", 0.0025, 0.2531, 0.2998], ["Ga", 0.2543, 0.0036, 0.2995], ["Ga", 0.0011, 0.7513, 0.2991], ["Ga", 0.2541, 0.5032, 0.3002], ["Ga", 0.506, 0.2548, 0.2994], ["Ga", 0.7531, 0.0001, 0.3005], ["Ga", 0.5047, 0.7546, 0.3013], ["Ga", 0.7535, 0.5005, 0.2984], ["As", 0.125, 0.125, 0.2621], ["As", 0.375, 0.375, 0.2621], ["As", 0.125, 0.625, 0.2621], ["As", 0.375, 0.875, 0.2621], ["As", 0.625, 0.125, 0.2621], ["As", 0.875, 0.375, 0.2621], ["As", 0.625, 0.625, 0.2621], ["As", 0.875, 0.875, 0.2621], ["Ga", 0.0, 0.0, 0.2247], ["Ga", 0.25, 0.25, 0.2247], ["Ga", 0.0, 0.5, 0.2247], ["Ga", 0.25, 0.75, 0.2247], ["Ga", 0.5, 0.0, 0.2247], ["Ga", 0.75, 0.25, 0.2247], ["Ga", 0.5, 0.5, 0.2247], ["Ga", 0.75, 0.75, 0.2247], ["As", 0.125, 0.375, 0.1872], ["As", 0.375, 0.125, 0.1872], ["As", 0.125, 0.875, 0.1872], ["As", 0.375, 0.625, 0.1872], ["As", 0.625, 0.375, 0.1872], ["As", 0.875, 0.125, 0.1872], ["As", 0.625, 0.875, 0.1872], ["As", 0.875, 0.625, 0.1872], ["Ga", 0.0, 0.25, 0.1498], ["Ga", 0.25, 0.0, 0.1498], ["Ga", 0.0, 0.75, 0.1498], ["Ga", 0.25, 0.5, 0.1498], ["Ga", 0.5, 0.25, 0.1498], ["Ga", 0.75, 0.0, 0.1498], ["Ga", 0.5, 0.75, 0.1498], ["Ga", 0.75, 0.5, 0.1498], ["As", 0.125, 0.125, 0.1123], ["As", 0.375, 0.375, 0.1123], ["As", 0.125, 0.625, 0.1123], ["As", 0.375, 0.875, 0.1123], ["As", 0.625, 0.125, 0.1123], ["As", 0.875, 0.375, 0.1123], ["As", 0.625, 0.625, 0.1123], ["As", 0.875, 0.875, 0.1123], ["Ga", 0.9955, 0.0023, 0.0745], ["Ga", 0.2486, 0.2515, 0.0745], ["Ga", 0.9955, 0.5033, 0.0746], ["Ga", 0.2447, 0.7549, 0.0753], ["Ga", 0.4987, 0.0007, 0.0742], ["Ga", 0.7528, 0.2485, 0.0745], ["Ga", 0.4984, 0.5032, 0.0753], ["Ga", 0.7457, 0.7531, 0.074], ["As", 0.1153, 0.3734, 0.0374], ["As", 0.3775, 0.1278, 0.0367], ["As", 0.1157, 0.8747, 0.0366], ["As", 0.3735, 0.6356, 0.039], ["As", 0.6276, 0.3766, 0.0386], ["As", 0.8727, 0.1252, 0.0342], ["As", 0.6162, 0.8751, 0.0348], ["As", 0.8732, 0.6309, 0.0365], ["Ga", 0.0196, 0.2275, 0.9962], ["Ga", 0.2304, 0.016, 0.0032], ["Ga", 0.9728, 0.7751, 0.9962], ["Ga", 0.2576, 0.4952, 0.0068], ["Ga", 0.4851, 0.2778, 0.0012], ["Ga", 0.7549, 0.9855, 0.9978], ["Ga", 0.503, 0.7368, 0.9957], ["Ga", 0.7284, 0.52, 0.0015], ["O", 0.9981, 0.4731, 0.4187], ["Sr", 0.0473, 0.551, 0.5725], ["Sr", 0.7381, 0.0105, 0.8969], ["Sr", 0.6463, 0.3392, 0.792], ["Sr", 0.9976, 0.7988, 0.7568], ["Sr", 0.4504, 0.5208, 0.9435], ["O", 0.6304, 0.4338, 0.6757], ["O", 0.3114, 0.1387, 0.9114], ["Sr", 0.4064, 0.8306, 0.6841], ["O", 0.5388, 0.0236, 0.8812], ["O", 0.0526, 0.7453, 0.6068], ["Sr", 0.2713, 0.203, 0.8528], ["O", 0.9091, 0.4137, 0.5495], ["O", 0.2767, 0.9414, 0.9634], ["Sr", 0.0184, 0.7732, 0.4305], ["Sr", 0.7775, 0.7226, 0.4823], ["Sr", 0.9066, 0.5293, 0.7916], ["Sr", 0.5231, 0.0619, 0.8118], ["O", 0.13, 0.6391, 0.3878], ["O", 0.3069, 0.9997, 0.7064], ["O", 0.2194, 0.537, 0.9612], ["O", 0.5924, 0.725, 0.7083], ["O", 0.0659, 0.4306, 0.6243], ["O", 0.4066, 0.4981, 0.6075], ["Sr", 0.9834, 0.947, 0.6256], ["Sr", 0.0407, 0.2205, 0.7878], ["O", 0.0243, 0.5049, 0.8837], ["Sr", 0.386, 0.5378, 0.5452], ["O", 0.9253, 0.7367, 0.8162], ["Sr", 0.4829, 0.7823, 0.4185], ["Sr", 0.7145, 0.7425, 0.8289], ["Sr", 0.2813, 0.4944, 0.4128], ["O", 0.3806, 0.1391, 0.4879], ["O", 0.4477, 0.7477, 0.95], ["Sr", 0.7314, 0.5618, 0.7141], ["O", 0.1419, 0.1331, 0.9816], ["O", 0.1505, 0.2594, 0.7352], ["Sr", 0.5296, 0.2231, 0.4463], ["O", 0.3944, 0.4922, 0.7458], ["O", 0.6926, 0.561, 0.7815], ["O", 0.1716, 0.9448, 0.5048], ["O", 0.5294, 0.2551, 0.9554], ["O", 0.2031, 0.421, 0.5431], ["O", 0.002, 0.7128, 0.9518], ["O", 0.095, 0.1352, 0.6499], ["O", 0.8547, 0.8724, 0.9801], ["O", 0.2649, 0.8045, 0.4206], ["O", 0.075, 0.9976, 0.7718], ["O", 0.0102, 0.6898, 0.4921], ["Sr", 0.7836, 0.4836, 0.4179], ["Sr", 0.2646, 0.689, 0.6135], ["O", 0.1522, 0.109, 0.3883], ["Sr", 0.2554, 0.3435, 0.6003], ["Sr", 0.1957, 0.566, 0.7419], ["O", 0.5349, 0.1813, 0.759], ["O", 0.7791, 0.792, 0.8874], ["Sr", 0.7587, 0.7177, 0.9447], ["O", 0.2805, 0.7194, 0.5493], ["Sr", 0.7354, 0.8921, 0.6827], ["Sr", 0.583, 0.9595, 0.4912], ["Sr", 0.1343, 0.0357, 0.9207], ["O", 0.1756, 0.8298, 0.8861], ["O", 0.1831, 0.3599, 0.8143], ["Sr", 0.5663, 0.3485, 0.6238], ["Sr", 0.2254, 0.7493, 0.9461], ["Sr", 0.0037, 0.4961, 0.948], ["Sr", 0.4758, 0.143, 0.7014], ["O", 0.8201, 0.7309, 0.4187], ["Sr", 0.426, 0.4952, 0.6812], ["O", 0.9789, 0.984, 0.4213], ["O", 0.7749, 0.9239, 0.6196], ["Sr", 0.0021, 0.8613, 0.5351], ["Sr", 0.3439, 0.3078, 0.7718], ["Sr", 0.395, 0.8777, 0.864], ["Sr", 0.2569, 0.0288, 0.4472], ["O", 0.8608, 0.3283, 0.8065], ["O", 0.6242, 0.6279, 0.3911], ["Sr", 0.0977, 0.05, 0.7097], ["O", 0.9597, 0.8693, 0.6912], ["O", 0.9611, 0.5917, 0.7297], ["Sr", 0.9168, 0.2808, 0.5983], ["Sr", 0.982, 0.7157, 0.8796], ["O", 0.6102, 0.6179, 0.9839], ["Sr", 0.8611, 0.0931, 0.4681], ["O", 0.3575, 0.8719, 0.6204], ["O", 0.2464, 0.6391, 0.6807], ["O", 0.4969, 0.4355, 0.415], ["O", 0.3171, 0.5428, 0.4709], ["O", 0.2054, 0.7414, 0.7722], ["Sr", 0.5063, 0.6632, 0.7667], ["Sr", 0.5248, 0.2538, 0.8888], ["Sr", 0.4878, 0.1859, 0.5417], ["O", 0.9832, 0.282, 0.952], ["Sr", 0.1463, 0.3205, 0.6765], ["O", 0.3727, 0.3899, 0.9909], ["Sr", 0.76, 0.0434, 0.5617], ["O", 0.5615, 0.7523, 0.4742], ["Sr", 0.7189, 0.3522, 0.5241], ["O", 0.8192, 0.2711, 0.4169], ["O", 0.5421, 0.9755, 0.5529], ["O", 0.3516, 0.4143, 0.8969], ["O", 0.3026, 0.145, 0.5753], ["O", 0.6266, 0.1416, 0.393], ["O", 0.4693, 0.9919, 0.423], ["Sr", 0.9829, 0.4626, 0.4913], ["Sr", 0.2877, 0.9281, 0.7675], ["Sr", 0.2807, 0.3365, 0.4884], ["O", 0.365, 0.2802, 0.6586], ["O", 0.9725, 0.0681, 0.5674], ["O", 0.0514, 0.2469, 0.4801], ["Sr", 0.2503, 0.3042, 0.9439], ["O", 0.7441, 0.2276, 0.8932], ["O", 0.6893, 0.0435, 0.9577], ["Sr", 0.4647, 0.0314, 0.9451], ["O", 0.7896, 0.4867, 0.9578], ["Sr", 0.0966, 0.9418, 0.8325], ["O", 0.3092, 0.0155, 0.8238], ["Sr", 0.3292, 0.9272, 0.5541], ["Sr", 0.2269, 0.7244, 0.4894], ["Sr", 0.5356, 0.5382, 0.4702], ["Sr", 0.0326, 0.6684, 0.669], ["Sr", 0.7545, 0.2629, 0.954], ["O", 0.5001, 0.3862, 0.5136], ["Sr", 0.5693, 0.8931, 0.6102], ["O", 0.0596, 0.1252, 0.8615], ["Sr", 0.0336, 0.2623, 0.4194], ["Sr", 0.129, 0.1459, 0.5328], ["O", 0.5234, 0.8271, 0.8112], ["O", 0.8127, 0.9208, 0.5057], ["O", 0.5519, 0.9833, 0.6681], ["Sr", 0.9252, 0.3, 0.869], ["Sr", 0.2169, 0.5041, 0.8569], ["O", 0.6739, 0.1602, 0.4931], ["O", 0.271, 0.2851, 0.4197], ["O", 0.6951, 0.2465, 0.5818], ["O", 0.477, 0.2676, 0.8275], ["Sr", 0.2984, 0.0748, 0.6369], ["O", 0.7585, 0.5047, 0.4781]]}, "structure_after_r2scan": {"lattice_angstrom": [[11.336, 0.0, 0.0], [0.0, 11.336, 0.0], [0.0, 0.0, 37.847]], "sites_fractional": [["Ga", 0.0229, 0.013, 0.3752], ["Ga", 0.2528, 0.2239, 0.374], ["Ga", 0.0233, 0.5223, 0.3732], ["Ga", 0.2302, 0.7513, 0.3747], ["Ga", 0.5221, 0.0268, 0.3784], ["Ga", 0.7467, 0.2211, 0.3761], ["Ga", 0.5291, 0.5056, 0.3718], ["Ga", 0.7425, 0.7284, 0.3761], ["As", 0.1325, 0.3721, 0.3379], ["As", 0.3876, 0.1223, 0.3362], ["As", 0.1236, 0.8769, 0.3353], ["As", 0.3776, 0.6272, 0.3394], ["As", 0.6403, 0.3688, 0.3365], ["As", 0.8825, 0.1204, 0.3371], ["As", 0.6301, 0.8769, 0.3413], ["As", 0.876, 0.6218, 0.3361], ["Ga", 0.001, 0.2518, 0.2999], ["Ga", 0.2533, 0.0024, 0.2996], ["Ga", 0.9996, 0.7496, 0.2991], ["Ga", 0.2523, 0.5017, 0.3001], ["Ga", 0.5047, 0.2537, 0.2994], ["Ga", 0.7516, 0.9992, 0.3004], ["Ga", 0.504, 0.7541, 0.3013], ["Ga", 0.7522, 0.4989, 0.2985], ["As", 0.125, 0.125, 0.2621], ["As", 0.375, 0.375, 0.2621], ["As", 0.125, 0.625, 0.2621], ["As", 0.375, 0.875, 0.2621], ["As", 0.625, 0.125, 0.2621], ["As", 0.875, 0.375, 0.2621], ["As", 0.625, 0.625, 0.2621], ["As", 0.875, 0.875, 0.2621], ["Ga", 0.0, 0.0, 0.2247], ["Ga", 0.25, 0.25, 0.2247], ["Ga", 0.0, 0.5, 0.2247], ["Ga", 0.25, 0.75, 0.2247], ["Ga", 0.5, 0.0, 0.2247], ["Ga", 0.75, 0.25, 0.2247], ["Ga", 0.5, 0.5, 0.2247], ["Ga", 0.75, 0.75, 0.2247], ["As", 0.125, 0.375, 0.1872], ["As", 0.375, 0.125, 0.1872], ["As", 0.125, 0.875, 0.1872], ["As", 0.375, 0.625, 0.1872], ["As", 0.625, 0.375, 0.1872], ["As", 0.875, 0.125, 0.1872], ["As", 0.625, 0.875, 0.1872], ["As", 0.875, 0.625, 0.1872], ["Ga", 0.0, 0.25, 0.1498], ["Ga", 0.25, 0.0, 0.1498], ["Ga", 0.0, 0.75, 0.1498], ["Ga", 0.25, 0.5, 0.1498], ["Ga", 0.5, 0.25, 0.1498], ["Ga", 0.75, 0.0, 0.1498], ["Ga", 0.5, 0.75, 0.1498], ["Ga", 0.75, 0.5, 0.1498], ["As", 0.125, 0.125, 0.1123], ["As", 0.375, 0.375, 0.1123], ["As", 0.125, 0.625, 0.1123], ["As", 0.375, 0.875, 0.1123], ["As", 0.625, 0.125, 0.1123], ["As", 0.875, 0.375, 0.1123], ["As", 0.625, 0.625, 0.1123], ["As", 0.875, 0.875, 0.1123], ["Ga", 0.9958, 0.0015, 0.0742], ["Ga", 0.2492, 0.2503, 0.0745], ["Ga", 0.9966, 0.502, 0.0748], ["Ga", 0.2443, 0.755, 0.0752], ["Ga", 0.4989, 0.0002, 0.0743], ["Ga", 0.7528, 0.248, 0.0746], ["Ga", 0.4986, 0.5028, 0.0751], ["Ga", 0.7462, 0.7524, 0.0736], ["As", 0.1139, 0.3694, 0.038], ["As", 0.3769, 0.1258, 0.0368], ["As", 0.1158, 0.8732, 0.0366], ["As", 0.3715, 0.6329, 0.0391], ["As", 0.627, 0.3748, 0.0388], ["As", 0.8714, 0.1236, 0.0345], ["As", 0.6144, 0.8735, 0.0351], ["As", 0.8756, 0.6291, 0.0367], ["Ga", 0.0197, 0.2236, 0.9965], ["Ga", 0.2311, 0.0134, 0.0026], ["Ga", 0.9729, 0.774, 0.9961], ["Ga", 0.2561, 0.4903, 0.0071], ["Ga", 0.4835, 0.2754, 0.0012], ["Ga", 0.7536, 0.9838, 0.998], ["Ga", 0.5017, 0.733, 0.9961], ["Ga", 0.7293, 0.5186, 0.002], ["O", 0.9924, 0.4677, 0.4179], ["Sr", 0.0409, 0.5468, 0.5708], ["Sr", 0.7393, 0.0101, 0.8962], ["Sr", 0.643, 0.3363, 0.79], ["Sr", 0.9916, 0.7996, 0.7559], ["Sr", 0.4567, 0.5123, 0.9452], ["O", 0.6226, 0.4345, 0.6743], ["O", 0.3097, 0.1376, 0.9114], ["Sr", 0.3995, 0.8282, 0.6821], ["O", 0.5388, 0.0217, 0.8806], ["O", 0.0479, 0.7465, 0.6049], ["Sr", 0.2699, 0.1952, 0.8523], ["O", 0.9019, 0.4113, 0.5479], ["O", 0.2799, 0.937, 0.9634], ["Sr", 0.0131, 0.777, 0.4308], ["Sr", 0.7716, 0.719, 0.4815], ["Sr", 0.9041, 0.5271, 0.7886], ["Sr", 0.5197, 0.0595, 0.8111], ["O", 0.1234, 0.6385, 0.3888], ["O", 0.297, 0.9973, 0.7041], ["O", 0.2155, 0.5329, 0.962], ["O", 0.5916, 0.7295, 0.7066], ["O", 0.0614, 0.4252, 0.6222], ["O", 0.4025, 0.4922, 0.6061], ["Sr", 0.9746, 0.9493, 0.6236], ["Sr", 0.0385, 0.2177, 0.7875], ["O", 0.0261, 0.4996, 0.885], ["Sr", 0.3797, 0.5306, 0.5436], ["O", 0.9245, 0.7314, 0.8158], ["Sr", 0.4783, 0.7786, 0.4173], ["Sr", 0.7154, 0.738, 0.829], ["Sr", 0.2754, 0.491, 0.4118], ["O", 0.3735, 0.1355, 0.4867], ["O", 0.4512, 0.7401, 0.9499], ["Sr", 0.728, 0.5631, 0.7107], ["O", 0.1398, 0.1286, 0.9811], ["O", 0.1492, 0.2577, 0.7352], ["Sr", 0.5204, 0.2234, 0.4457], ["O", 0.3902, 0.4952, 0.7447], ["O", 0.6921, 0.5588, 0.7788], ["O", 0.1648, 0.9376, 0.504], ["O", 0.5303, 0.2544, 0.9556], ["O", 0.198, 0.4175, 0.5424], ["O", 0.0038, 0.7136, 0.9519], ["O", 0.0848, 0.1348, 0.6493], ["O", 0.8539, 0.8705, 0.9812], ["O", 0.2614, 0.8022, 0.4203], ["O", 0.0701, 0.999, 0.7716], ["O", 0.0026, 0.6852, 0.4923], ["Sr", 0.7778, 0.481, 0.4165], ["Sr", 0.2601, 0.685, 0.6115], ["O", 0.1502, 0.1063, 0.3873], ["Sr", 0.249, 0.3383, 0.5993], ["Sr", 0.1935, 0.5736, 0.7389], ["O", 0.5269, 0.1781, 0.7583], ["O", 0.7807, 0.79, 0.8872], ["Sr", 0.7539, 0.7205, 0.9452], ["O", 0.2804, 0.7139, 0.5479], ["Sr", 0.7269, 0.8957, 0.6814], ["Sr", 0.576, 0.9573, 0.4892], ["Sr", 0.1358, 0.027, 0.9201], ["O", 0.1774, 0.8236, 0.8855], ["O", 0.1815, 0.3521, 0.8158], ["Sr", 0.5623, 0.346, 0.6222], ["Sr", 0.2285, 0.7431, 0.9457], ["Sr", 0.9999, 0.4961, 0.9492], ["Sr", 0.4646, 0.1436, 0.7003], ["O", 0.8158, 0.7304, 0.4185], ["Sr", 0.4182, 0.49, 0.679], ["O", 0.9749, 0.9855, 0.4202], ["O", 0.7671, 0.9241, 0.6183], ["Sr", 0.9943, 0.8566, 0.5344], ["Sr", 0.3392, 0.3101, 0.7714], ["Sr", 0.3969, 0.8712, 0.8628], ["Sr", 0.252, 0.0242, 0.4457], ["O", 0.8578, 0.327, 0.8057], ["O", 0.6211, 0.6265, 0.3904], ["Sr", 0.0883, 0.0486, 0.7084], ["O", 0.9527, 0.872, 0.6905], ["O", 0.9616, 0.5945, 0.7277], ["Sr", 0.9128, 0.2761, 0.596], ["Sr", 0.9827, 0.7102, 0.8799], ["O", 0.6122, 0.6182, 0.9862], ["Sr", 0.852, 0.0911, 0.4658], ["O", 0.3511, 0.8693, 0.6191], ["O", 0.2448, 0.6428, 0.6787], ["O", 0.49, 0.4359, 0.4136], ["O", 0.3112, 0.5379, 0.4701], ["O", 0.197, 0.7479, 0.7698], ["Sr", 0.5086, 0.6641, 0.7644], ["Sr", 0.5244, 0.2523, 0.8882], ["Sr", 0.4787, 0.1826, 0.54], ["O", 0.9802, 0.2825, 0.9534], ["Sr", 0.1348, 0.3202, 0.6758], ["O", 0.3692, 0.3845, 0.9909], ["Sr", 0.7525, 0.0437, 0.5585], ["O", 0.556, 0.7491, 0.4733], ["Sr", 0.7115, 0.3498, 0.5229], ["O", 0.8137, 0.269, 0.4172], ["O", 0.5345, 0.9752, 0.5506], ["O", 0.3562, 0.4139, 0.8976], ["O", 0.294, 0.1393, 0.5741], ["O", 0.6241, 0.1381, 0.3938], ["O", 0.4654, 0.9876, 0.4222], ["Sr", 0.9743, 0.4592, 0.4895], ["Sr", 0.2808, 0.9331, 0.7654], ["Sr", 0.2712, 0.3324, 0.487], ["O", 0.3538, 0.2797, 0.6582], ["O", 0.9647, 0.0666, 0.5663], ["O", 0.0486, 0.245, 0.4791], ["Sr", 0.2443, 0.3033, 0.9431], ["O", 0.7438, 0.2262, 0.8933], ["O", 0.6896, 0.0397, 0.9574], ["Sr", 0.4652, 0.0319, 0.9444], ["O", 0.785, 0.4858, 0.9578], ["Sr", 0.0976, 0.9348, 0.8318], ["O", 0.308, 0.0092, 0.8235], ["Sr", 0.3229, 0.9225, 0.5529], ["Sr", 0.2205, 0.7188, 0.4886], ["Sr", 0.529, 0.5359, 0.4688], ["Sr", 0.0291, 0.6775, 0.6676], ["Sr", 0.7538, 0.2616, 0.9543], ["O", 0.4941, 0.3811, 0.5111], ["Sr", 0.5621, 0.9005, 0.6086], ["O", 0.0578, 0.1168, 0.8624], ["Sr", 0.0283, 0.2575, 0.4182], ["Sr", 0.1229, 0.1391, 0.5309], ["O", 0.5248, 0.8212, 0.8115], ["O", 0.8073, 0.9185, 0.5039], ["O", 0.5426, 0.9871, 0.6664], ["Sr", 0.925, 0.2978, 0.8684], ["Sr", 0.2174, 0.4984, 0.8576], ["O", 0.6675, 0.1566, 0.4932], ["O", 0.2698, 0.2809, 0.4192], ["O", 0.6898, 0.2444, 0.5803], ["O", 0.475, 0.2638, 0.8274], ["Sr", 0.2881, 0.071, 0.636], ["O", 0.7522, 0.5024, 0.477]]}, "definitions": "The barrier for holes is the channel's valence edge less the insulator's, and that for electrons is the insulator's conduction edge less the channel's. By our own rule, the glass's valence edge passes over one filled level for every 20 anions, which in oxides usually puts it 0.2 to 0.7 eV under the highest, and with nitrogen can put it further. Its conduction edge passes over up to as many empty levels that are spread over fewer than ten atoms.", "run_times": ["r²SCAN and HSE06 on the channel's crystal in our DFT code (8 atoms): 46 s on 16 vCPUs (Intel Xeon).", "melt, quench and vibrations of the glass with PET-MAD, 6 runs (100 atoms): 852 to 1,405 s each on 4 vCPUs (AMD EPYC, Intel Xeon).", "r²SCAN relaxation of the glass in our DFT code, 6 runs (100 atoms): 129 to 1,080 s each on 16 vCPUs (AMD EPYC, Intel Xeon).", "levels of the glass in our DFT code, once with HSE06 and twice with dielectric-dependent PBE0, 6 runs (100 atoms): 289 to 394 s each on 16 vCPUs (AMD EPYC, Intel Xeon).", "melt and quench of the insulator on the channel with PET-MAD, 10 runs (226 atoms): 656 to 1,716 s each on 16 vCPUs (AMD EPYC, Intel Xeon).", "r²SCAN relaxation of the stack in our DFT code, 10 runs (226 atoms): 315 to 795 s each on 16 vCPUs (Intel Xeon)."]}